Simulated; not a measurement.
{"material": "amorphous SiO₂/largely crystalline HfO₂ with an oxide layer of 50% Al and 50% Be, at 3.6×10¹⁴ cations/cm²", "family": "thinner and thicker dipole layers between amorphous silica and largely crystalline hafnia", "design": {"dopant": "Be", "codopant": "Al", "share": 50, "cations": 4}, "added_cations_1e14_per_cm2": {"Al": 1.81, "Be": 1.81}, "method": "Learned potentials made this structure. NEP89 quenched the two films, and PET-MAD relaxed them, and then, with every mass set to 25 u, melted the middle of the stack at 5000 K, held it at 3200 K for 4.5 ps, cooled it to 1400 K in 9 ps and then to 100 K, and relaxed it. r²SCAN at 500 eV (PAW, Γ point, dipole correction) then relaxed it for up to 12 steps, towards 0.12 eV/Å. Atoms tagged 0 stayed where the potentials put them, and those tagged 2 moved as one body. The undoped stacks' and crystalline oxides' values were calculated beforehand in the DFT code, with the same PAW files. A threshold shift is the vacuum step of a blank, which is the same stack with a layer of HfO₂, less this stack's. The blank's layer has as many cations as this one. What HSE06 adds to the blank is taken from a blank with eight. No cell was tested for whether bonds still join the silica to the hafnia.", "check_against_measurements": "At this dose the method failed its check. With La, Al and Y, mean shifts from the blank were 0.165 V off, where predicting no shift gives 0.166, though the three came out in the measured order. From the stack with no layer, which wasn't the check's zero, they were 0.05 V off. The measured values were interpolated or scaled from other doses, and the other elements and quantities are unchecked at this one. Measured with Al alone, in other stacks: +40 mV for each 10¹⁴/cm² (Suarez-Segovia et al., IEEE Electron Device Letters), and +0.12 V for 0.56 nm of its oxide (Zheng et al., IEEE Transactions on Electron Devices, 2022). No measured shift was compared for Be.", "limits": "There is no silicon channel, gate metal or fixed charge, and the layer was put at the interface by hand. The potentials have no explicit long-range electrostatics. PET-MAD's energies favour large dipoles more than r²SCAN's do, so it probably exaggerates differences between layers. The slab's free faces can set its gap. The melt's height is fixed by an assumed volume for each oxide, which the added thickness mostly repeats.", "note": "This is one small glass. Its step scatters from glass to glass by 0.6 to 1.2 V, depending on the layer, so only the mean of many is a prediction. A state's shares are as the DFT code divides it among the atoms, and another division would give other shares.", "zero_of_the_shifts": "The blank only adds HfO₂ to HfO₂, which should shift nothing, yet its vacuum step lies 0.21 ± 0.05 V from that of the stack with no layer, for an unknown cause. So the zero of these shifts is unsure by about that much, and those from the blank were mostly more negative than the measured ones.", "threshold_shift_of_all_cells_V": {"mean": 0.135, "standard_error": 0.071, "cells": 126, "mean_from_the_stack_with_no_layer": 0.341}, "r2SCAN": {"vacuum_step_hafnia_less_silica_eV": -1.831, "slab_gap_eV": 4.445, "highest_filled_state_shares": {"Si": 0.01, "O": 0.95, "Hf": 0.04, "Be": 0.0, "Al": 0.01}, "lowest_empty_state_shares": {"Si": 0.0, "O": 0.39, "Hf": 0.6, "Be": 0.0, "Al": 0.0}, "threshold_shift_V": 0.493, "largest_force_left_eV_per_angstrom": 0.091, "dopants": {"Al": {"effective_coordination_number": 3.77, "oxygen_bond_angstrom": 1.784, "share_of_its_oxygens_on_Si": 0.5, "share_of_its_oxygens_on_Hf": 0.5}, "Be": {"effective_coordination_number": 2.95, "oxygen_bond_angstrom": 1.571, "share_of_its_oxygens_on_Si": 0.17, "share_of_its_oxygens_on_Hf": 0.83}}, "Si_O_Si_bridges": 41, "oxygens_on_one_Si": 14, "O_O_bonds": 0}, "structure_from_the_learned_potentials": {"cell_angstrom": [10.5, 10.5, 27.0], "elements": "Si O O O O Si Si O O O Si O Si O O Si Si O Si Si O O O O O O O Si O O Si O O O O O O O Si O Si Si O O Si O Si O O O O Si O O O O Si O O O Si O O Si O O Si O O Si Si Si O O O O Hf O O Hf Hf O O O O O Hf O O O O O Hf O O O Hf O O O O O O Hf O O Hf Hf Hf O O O O O Hf O O Hf Hf Hf O O Hf O O Hf O O O O Hf Hf O O Hf O Hf O Hf Hf O Hf Hf O O O Be O O Be O Al Al", "tags": "111110100100100011010101010011010011110010011010100100100001111001011011112111211211121112121122212211112122121221111112222221212122112222122222111111111", "positions_angstrom": [[0.207, 3.562, 16.303], [7.351, 8.794, 12.0], [3.271, 8.818, 11.631], [7.646, 8.35, 14.825], [8.277, 4.328, 12.567], [1.683, 9.349, 5.73], [9.134, 6.935, 9.377], [3.358, 4.165, 8.326], [4.925, 0.256, 5.488], [8.458, 8.323, 9.756], [9.61, 0.079, 5.914], [5.833, 0.377, 7.954], [2.845, 1.999, 11.285], [0.012, 7.313, 8.606], [5.95, 8.423, 5.158], [5.747, 9.278, 8.224], [8.216, 1.67, 9.774], [2.706, 3.559, 11.78], [7.364, 8.308, 6.002], [6.986, 3.505, 12.009], [2.105, 6.207, 7.574], [9.381, 6.67, 13.283], [8.967, 1.576, 5.736], [5.498, 10.484, 13.719], [4.511, 8.769, 7.279], [5.811, 8.9, 9.787], [7.072, 8.589, 7.586], [4.584, 9.181, 5.685], [7.556, 0.232, 10.08], [1.419, 1.331, 11.625], [1.116, 0.447, 8.035], [3.872, 1.077, 12.188], [8.209, 4.13, 6.427], [3.106, 8.949, 5.007], [4.218, 4.77, 13.878], [2.186, 6.297, 11.972], [7.388, 2.76, 10.638], [1.405, 2.904, 15.378], [8.014, 2.541, 6.658], [8.266, 6.064, 8.327], [5.21, 5.55, 12.873], [0.682, 6.831, 7.202], [0.907, 7.991, 6.124], [10.245, 9.773, 11.738], [7.291, 9.182, 10.46], [1.533, 2.036, 8.02], [6.751, 7.002, 15.068], [8.243, 2.182, 8.23], [1.506, 4.92, 9.891], [2.145, 10.183, 7.042], [6.48, 2.259, 6.251], [0.328, 0.45, 10.82], [10.131, 0.107, 7.472], [10.202, 5.732, 6.546], [6.358, 2.57, 13.158], [7.892, 6.78, 5.833], [8.597, 5.654, 6.777], [3.987, 2.076, 7.06], [8.492, 9.428, 5.595], [9.291, 6.068, 10.731], [1.685, 4.819, 11.508], [3.471, 6.65, 9.753], [9.737, 1.542, 10.309], [5.31, 1.259, 6.692], [0.48, 10.253, 5.036], [3.395, 1.976, 9.756], [3.064, 2.584, 8.258], [1.129, 10.361, 9.531], [4.682, 6.838, 12.1], [2.675, 5.5, 8.893], [3.355, 7.24, 11.3], [9.403, 5.422, 12.204], [3.739, 2.55, 17.304], [0.24, 5.83, 18.4], [1.983, 9.325, 20.179], [9.137, 2.99, 16.402], [3.549, 9.279, 16.477], [6.568, 1.91, 16.0], [8.982, 9.325, 20.178], [2.08, 1.588, 17.926], [2.121, 6.525, 17.826], [3.733, 8.999, 21.992], [5.598, 7.34, 16.108], [3.697, 5.278, 18.429], [0.179, 0.308, 18.271], [1.979, 1.352, 19.978], [0.042, 9.482, 16.592], [10.327, 8.638, 14.776], [5.367, 10.2, 16.475], [5.482, 4.074, 20.178], [7.838, 5.898, 15.733], [8.983, 4.077, 20.181], [5.308, 6.286, 17.831], [0.693, 3.068, 17.789], [3.732, 1.306, 21.932], [0.231, 6.558, 21.942], [3.734, 10.438, 20.461], [3.87, 7.765, 17.846], [7.233, 6.557, 21.937], [1.984, 4.077, 20.176], [1.65, 8.334, 16.983], [7.206, 0.21, 18.387], [7.163, 2.745, 18.263], [5.491, 1.283, 17.772], [0.235, 3.747, 21.991], [8.39, 0.23, 13.747], [5.482, 7.853, 21.568], [0.231, 10.44, 20.462], [7.263, 3.981, 16.734], [7.231, 3.747, 21.993], [3.362, 9.171, 14.536], [0.232, 9.001, 21.991], [8.98, 1.353, 19.981], [3.646, 2.097, 14.627], [7.03, 0.066, 15.135], [5.824, 4.598, 11.711], [2.489, 5.489, 16.184], [8.758, 1.419, 17.902], [9.016, 9.04, 13.084], [8.982, 7.853, 21.568], [8.984, 6.604, 19.984], [3.734, 6.557, 21.94], [5.482, 2.602, 21.567], [5.48, 1.352, 19.981], [0.232, 1.307, 21.934], [3.62, 4.015, 15.602], [7.23, 8.998, 21.992], [9.515, 7.776, 17.211], [5.48, 6.6, 19.984], [6.395, 6.215, 13.742], [8.982, 2.602, 21.567], [1.981, 7.854, 21.572], [8.844, 0.113, 16.365], [7.156, 5.411, 18.257], [0.233, 5.192, 20.469], [5.483, 9.324, 20.176], [3.733, 5.191, 20.466], [7.233, 1.306, 21.938], [9.616, 6.756, 15.34], [7.233, 5.189, 20.466], [1.981, 6.604, 19.987], [1.982, 2.602, 21.564], [7.234, 10.44, 20.464], [3.732, 3.748, 21.992], [0.292, 4.584, 12.282], [5.389, 4.614, 16.44], [2.263, 1.619, 15.145], [10.466, 5.067, 15.76], [1.917, 0.426, 16.174], [9.556, 6.795, 18.46], [3.647, 0.166, 18.308], [3.974, 9.707, 12.986], [4.94, 1.662, 13.496]]}, "structure_after_r2SCAN": {"cell_angstrom": [10.5, 10.5, 27.0], "elements": "Si O O O O Si Si O O O Si O Si O O Si Si O Si Si O O O O O O O Si O O Si O O O O O O O Si O Si Si O O Si O Si O O O O Si O O O O Si O O O Si O O Si O O Si O O Si Si Si O O O O Hf O O Hf Hf O O O O O Hf O O O O O Hf O O O Hf O O O O O O Hf O O Hf Hf Hf O O O O O Hf O O Hf Hf Hf O O Hf O O Hf O O O O Hf Hf O O Hf O Hf O Hf Hf O Hf Hf O O O Be O O Be O Al Al", "tags": "111110100100100011010101010011010011110010011010100100100001111001011011112111211211121112121122212211112122121221111112222221212122112222122222111111111", "positions_angstrom": [[0.484, 3.668, 16.28], [7.46, 8.87, 12.015], [3.41, 8.823, 11.646], [7.872, 8.468, 14.806], [8.458, 4.365, 12.656], [1.683, 9.349, 5.73], [9.142, 6.923, 9.381], [3.358, 4.165, 8.326], [4.925, 0.256, 5.488], [8.472, 8.31, 9.765], [9.61, 0.079, 5.914], [5.833, 0.377, 7.954], [2.945, 2.001, 11.284], [0.012, 7.313, 8.606], [5.95, 8.423, 5.158], [5.747, 9.278, 8.224], [8.322, 1.672, 9.764], [2.827, 3.558, 11.79], [7.364, 8.308, 6.002], [7.2, 3.546, 12.027], [2.105, 6.207, 7.574], [9.569, 6.749, 13.262], [8.967, 1.576, 5.736], [5.702, 10.54, 13.672], [4.511, 8.769, 7.279], [5.852, 8.934, 9.8], [7.072, 8.589, 7.586], [4.584, 9.181, 5.685], [7.616, 0.262, 10.083], [1.523, 1.325, 11.616], [1.116, 0.447, 8.035], [3.998, 1.091, 12.175], [8.209, 4.13, 6.427], [3.106, 8.949, 5.007], [4.482, 4.877, 13.841], [2.39, 6.288, 12.008], [7.619, 2.807, 10.669], [1.67, 2.994, 15.362], [8.014, 2.541, 6.658], [8.266, 6.064, 8.327], [5.454, 5.646, 12.812], [0.682, 6.831, 7.202], [0.907, 7.991, 6.124], [10.386, 9.743, 11.677], [7.339, 9.214, 10.464], [1.533, 2.036, 8.02], [6.994, 7.11, 15.02], [8.243, 2.182, 8.23], [1.551, 4.937, 9.939], [2.145, 10.183, 7.042], [6.48, 2.259, 6.251], [0.453, 0.438, 10.788], [10.131, 0.107, 7.472], [10.202, 5.732, 6.546], [6.541, 2.597, 13.141], [7.892, 6.78, 5.833], [8.597, 5.654, 6.777], [3.987, 2.076, 7.06], [8.492, 9.428, 5.595], [9.352, 6.051, 10.732], [1.827, 4.838, 11.542], [3.51, 6.653, 9.724], [9.864, 1.503, 10.228], [5.31, 1.259, 6.692], [0.48, 10.253, 5.036], [3.44, 1.976, 9.744], [3.064, 2.584, 8.258], [1.239, 10.329, 9.508], [4.889, 6.867, 11.967], [2.675, 5.5, 8.893], [3.501, 7.253, 11.27], [9.551, 5.469, 12.221], [4.02, 2.66, 17.271], [0.531, 5.944, 18.37], [2.283, 9.462, 20.149], [9.418, 3.098, 16.369], [3.833, 9.376, 16.461], [6.841, 2.035, 15.971], [9.282, 9.462, 20.148], [2.361, 1.691, 17.889], [2.411, 6.632, 17.786], [4.034, 9.136, 21.962], [5.852, 7.437, 16.074], [3.999, 5.396, 18.404], [0.466, 0.413, 18.227], [2.279, 1.489, 19.948], [0.309, 9.577, 16.533], [10.55, 8.734, 14.732], [5.648, 10.316, 16.445], [5.782, 4.21, 20.148], [8.086, 6.002, 15.658], [9.283, 4.214, 20.151], [5.599, 6.402, 17.803], [0.966, 3.179, 17.77], [4.032, 1.443, 21.902], [0.531, 6.695, 21.912], [4.034, 10.574, 20.431], [4.147, 7.873, 17.831], [7.533, 6.694, 21.907], [2.284, 4.213, 20.146], [1.922, 8.432, 16.946], [7.501, 0.328, 18.355], [7.457, 2.856, 18.228], [5.78, 1.402, 17.736], [0.535, 3.884, 21.961], [8.627, 0.31, 13.68], [5.782, 7.989, 21.538], [0.532, 10.576, 20.432], [7.55, 4.093, 16.704], [7.531, 3.884, 21.963], [3.626, 9.208, 14.531], [0.532, 9.137, 21.961], [9.28, 1.49, 19.951], [3.906, 2.189, 14.607], [7.283, 0.204, 15.077], [6.075, 4.658, 11.69], [2.787, 5.585, 16.157], [9.053, 1.522, 17.86], [9.168, 9.078, 13.043], [9.282, 7.99, 21.538], [9.284, 6.741, 19.954], [4.034, 6.693, 21.91], [5.782, 2.738, 21.537], [5.78, 1.489, 19.951], [0.532, 1.443, 21.904], [3.915, 4.115, 15.571], [7.531, 9.135, 21.962], [9.781, 7.88, 17.179], [5.78, 6.737, 19.954], [6.609, 6.382, 13.669], [9.282, 2.738, 21.537], [2.282, 7.991, 21.541], [9.114, 0.23, 16.314], [7.462, 5.536, 18.218], [0.533, 5.328, 20.438], [5.783, 9.46, 20.146], [4.033, 5.327, 20.436], [7.533, 1.442, 21.908], [9.882, 6.852, 15.311], [7.533, 5.326, 20.436], [2.281, 6.741, 19.957], [2.283, 2.738, 21.534], [7.534, 10.576, 20.434], [4.032, 3.884, 21.961], [0.442, 4.643, 12.33], [5.676, 4.721, 16.415], [2.528, 1.72, 15.12], [10.744, 5.173, 15.736], [2.21, 0.523, 16.14], [9.834, 6.898, 18.423], [3.934, 0.286, 18.282], [4.17, 9.735, 12.954], [5.116, 1.698, 13.431]]}, "run_times": ["melt and quench of 2 cells with the learned potential PET-MAD, 64 runs (153 atoms): 2,022 to 5,559 s each on 4 vCPUs (AMD EPYC, Intel Xeon).", "r²SCAN relaxation, 128 runs (153 atoms): 87 to 717 s each on 16 vCPUs (AMD EPYC, Intel Xeon).", "HSE06 single point, 4 runs (153 atoms): 352 to 826 s each on 16 vCPUs (AMD EPYC, Intel Xeon)."]}